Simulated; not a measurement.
{"formula": "La4NiIn12", "space_group": "Im-3m", "property": "optical response and colour of a metal", "method": {"name": "r²SCAN", "program": "dft", "known_error": "In our tests on 21 metals, its reflectance near 633 nm missed the measured one by 4 percentage points in the median, but by 19 to 28 in copper, TiN and AuAl₂, and in an earlier test by 38 in VN."}, "notes": ["The spectrum is that of independent particles, without local fields or spin–orbit coupling. The free electrons' damping isn't calculated, but taken as 0.1 eV. The transitions between bands are smeared by 0.1 eV, and their lifetimes, which would smooth peaks and dips, are left out.", "A reflectance is a flat surface's at normal incidence, and the colour is that of its mirror reflection in daylight. They and ε are means over polarisations. The film is free-standing and has that mean ε, and the sunlight is AM1.5G. The sphere is far smaller than the wavelength, and a value for a range is a mean over photon energy.", "r²SCAN misplaces the f levels of La, so the transitions from or to them are unreliable.", "The lowest plasmon is taken as the first energy at which ε₁ rises through zero with an ε₂ under 2, or under 5 if that zero is sharp. The strongest peak of energy loss can lie far higher. Over 8 eV ε₁ often grazes zero, so the plasmon can be many eV wide, and another zero could have counted. Its energy hasn't been tested against measurement."], "values": {"unscreened_plasma_energy_of_free_electrons_eV": 3.16, "lowest_plasmon_eV": 11.91, "interband_onset_eV": null, "reflectance_percent": {"450 nm": 64, "550 nm": 69, "633 nm": 69, "650 nm": 69}, "permittivity_at_633_nm": {"ε1": -14, "ε2": 26}, "interband_ε2": {"0.5 eV": 99, "0.75 eV": 69, "1 eV": 52, "1.25 eV": 37, "1.5 eV": 38, "2 eV": 25, "3 eV": 8.8, "5 eV": 8.2}, "plasmonic_quality_−ε1/ε2_at_633_nm": 0.55, "colour_CIELAB": {"L*": 87, "a*": -1, "b*": 4, "C*": 4}, "sunlight_absorbed_by_an_opaque_piece_percent": 32, "daylight_through_a_10_nm_film_percent": 20, "absorption_of_a_small_sphere_in_water_um2_per_um3": {"400 to 700 nm": 17, "700 to 1350 nm": 3.6}, "mean_interband_ε2_from_800_to_2500_nm": 55}, "structure": {"cell": {"a": 9.552}, "sites": [["La", "8c", 0.25, 0.25, 0.25], ["Ni", "2a", 0, 0, 0], ["In", "12d", 0.25, 0, 0.5], ["In", "12e", 0.2767, 0, 0]], "relaxed_in": "r²SCAN", "starting_structure": "a calculated one from the Alexandria database"}, "ground_state": {"method": "r²SCAN", "program": "dft", "energy_above_hull_meV_per_atom": 1, "magnetic_order": "none"}, "notes_on_the_results": {"notes": ["With the transitions between bands, the lowest plasmon lies at 11.91 eV, where the mean ε₁ rises through zero and ε₂, with the free electrons' part, is 0.21.", "The mean ε₂ of the transitions between bands is already over 1 at 0.3 eV, the lowest energy that is looked at, so no onset is given. A clear window, in which it stays under 1 just above the plasmon, is looked for only where the plasmon lies under 5 eV.", "The absorption of a small sphere of it in water has no strong, clear peak between 0.5 and 5 eV, but rises to 65 μm² per μm³ by 5 eV. The sphere's plasmon needs ε₁ near −3.5 and a small ε₂."]}, "run_times": {"this_property": ["r²SCAN single point with independent-particle optics (17 atoms, 6×6×6 k-mesh, 283 bands, k·p interpolation between the k-points): 3.0 min on 4 vCPUs (AMD EPYC)."]}}